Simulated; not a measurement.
{"formula": "Rh3PtGa", "space_group": "C2/c", "property": "relaxed structure and formation energy", "method": {"name": "r²SCAN", "program": "dft", "known_error": "On alloys and other crystals with few anions or none in our tests, it missed measured formation enthalpies by 0.05 eV per atom and volumes by 1.5% on average. Its competing phases and elements may have used any of our builds. Put on one zero, their energies agreed within 0.13 meV per atom in nine of ten, but about one magnetic run in fifty ended in another state."}, "notes": ["A learned potential took the relaxation's first steps, and DFT finished it. No distortion of lower symmetry was looked for, except any that an order of spins or orbitals brings, so the crystal may be unstable against one.", "The values with spin–orbit coupling rest on a further run, with no atom moved. All the others leave it out.", "The hull is built from a list of measured and predicted phases of these elements, in the same method. Most of those were relaxed by a learned potential and then loosely by DFT, which in a few left the potential's cell as it was.", "In our tests the cohesive energies of 22 transition metals missed by 0.4 eV per atom on average, and a compound carries its elements' errors in proportion.", "The states at the Fermi level are averaged over about 0.1 eV.", "A label such as Rh1 counts that element's sites, in the structure's order.", "The formation energy is relative to fcc Rh, fcc Pt and α-Ga.", "Our list of phases has no other structure of this formula, so none was compared."], "values": {"formation_energy_eV_per_atom": -0.283, "energy_above_hull_meV_per_atom": 46, "cohesive_energy_eV_per_atom": 5.25, "band_gap_eV": 0.0, "states_at_fermi_level_per_eV_per_atom": 1.07, "unenhanced_sommerfeld_coefficient_mJ_per_K2_per_mol_of_atoms": 2.51, "density_g_per_cm3": 13.53, "volume_Å3_per_atom": 14.08, "magnetic_order": "none", "formation_energy_with_spin_orbit_eV_per_atom": -0.282, "band_gap_with_spin_orbit_eV": 0.0, "states_at_fermi_level_with_spin_orbit_per_eV_per_atom": 1.11, "dimensions_of_bonding": 3, "is_polar": false, "nearest_neighbours_Å": {"Rh–Ga": 2.67, "Rh–Pt": 2.67, "Rh–Rh": 2.69}, "neighbours": {"Rh1": "2 Ga at 2.67 Å, 7 Rh (1 at 2.69, 4 at 2.72 and 2 at 2.74 Å) and 3 Pt (2 at 2.70 and 1 at 2.73 Å) [cuboctahedron]", "Rh2": "4 Rh (1 at 2.69, 1 at 2.71 and 2 at 2.74 Å), 4 Ga (2 at 2.69 and 2 at 2.73 Å) and 4 Pt (2 at 2.70 and 2 at 2.71 Å) [cuboctahedron]", "Rh3": "2 Pt at 2.67 Å, 3 Ga (2 at 2.68 and 1 at 2.73 Å) and 7 Rh (1 at 2.71, 2 at 2.72 and 4 at 2.74 Å) [cuboctahedron]", "Pt": "9 Rh at 2.67 to 2.73 Å and 3 Ga (2 at 2.74 and 1 at 2.75 Å) [cuboctahedron]", "Ga": "9 Rh at 2.67 to 2.73 Å and 3 Pt (2 at 2.74 and 1 at 2.75 Å) [cuboctahedron]"}, "shortest_distances_of_other_pairs_Å": {"Pt–Pt": 3.88, "Ga–Ga": 3.9}, "lowest_mixture_of_other_formulas": [{"formula": "RhPtGa", "space_group": "Pnma", "share_of_atoms": 0.6, "formation_energy_eV_per_atom": -0.548, "structure_is_by_analogy": true}, {"formula": "Rh", "share_of_atoms": 0.4}], "energy_above_that_mixture_meV_per_atom": 46}, "structure": {"cell": {"a": 4.645, "b": 13.614, "c": 4.68, "beta": 107.92}, "sites": [["Rh", "4e", 0, 0.0512, 0.25], ["Rh", "4e", 0, 0.2485, 0.25], ["Rh", "4e", 0, 0.4476, 0.25], ["Pt", "4e", 0, 0.8505, 0.25], ["Ga", "4e", 0, 0.6482, 0.25]], "relaxed_in": "r²SCAN", "before_relaxation": {"source": "a calculated one from the Alexandria database", "space_group": "C2/c", "cell": {"a": 4.69, "b": 13.751, "c": 4.735, "beta": 108.05}, "sites": [["Rh", "4e", 0, 0.0513, 0.25], ["Rh", "4e", 0, 0.249, 0.25], ["Rh", "4e", 0, 0.4479, 0.25], ["Pt", "4e", 0, 0.8504, 0.25], ["Ga", "4e", 0, 0.6484, 0.25]]}}, "notes_on_the_results": {"notes": ["No lower state came from starting with parallel or opposed spins."]}, "run_times": {"relaxation_and_ground_state": ["The learned potential PET-MAD, first guess at the structure, which DFT may not use (10 atoms): 14 s on 4 vCPUs (AMD EPYC).", "r²SCAN single point, 3 runs (10 atoms): from 21 s (240 k-points, light settings) to 37 s (60 k-points, spin-polarised) on 4 vCPUs (Intel Xeon), summing to 82 s.", "r²SCAN single point, 17 runs: from 10 s (10 atoms, 240 k-points, spin-polarised, light settings) to 48 s (20 atoms, 168 k-points, spin-polarised, light settings) on 16 vCPUs, summing to 5.6 min.", "r²SCAN relaxation (10 atoms, 320 k-points, 5 steps): 13 s on 16 vCPUs (AMD EPYC).", "r²SCAN single point with band energies (10 atoms, 336 k-points, bands at 481 k-points): 18 s on 16 vCPUs (AMD EPYC).", "r²SCAN single point with density of states (10 atoms, 160 k-points, 1,280-point k-mesh for the density of states): 14 s on 16 vCPUs (AMD EPYC).", "r²SCAN+SOC single point with density of states (10 atoms, 160 k-points, 1,280-point k-mesh for the density of states): 50 s on 16 vCPUs (AMD EPYC).", "Together these used 2.0 vCPU-hours."]}}